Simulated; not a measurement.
{"formula": "CaCu9Ag2", "space_group": "R-3m", "property": "electric field gradients and quadrupole couplings", "method": {"name": "r²SCAN", "program": "dft", "known_error": "In our tests on 74 crystals, 83 quadrupole couplings of various elements lay typically 10% from the measured ones, and within 25% four times in five, though small ones can be far off."}, "notes": ["The gradients are for atoms at rest. Vzz is the tensor's principal value of largest size. A coupling is the size of eQVzz/h, for the isotope's tabulated quadrupole moment Q (Stone, IAEA, INDC(NDS)-0833, 2021). A site's number counts its element's sites in the structure's order."], "caution": "Some of these results are doubtful; see the notes after them.", "values": {"sites": {"Ca": {"Vzz_1e21_V_per_m2": 1.57, "asymmetry": 0.0, "isotope": "43Ca", "quadrupole_coupling_size_MHz": 1.55, "highest_NQR_line_MHz": 0.332}, "Cu1": {"Vzz_1e21_V_per_m2": -3.57, "asymmetry": 0.0, "Vzz_axis": "along c", "isotope": "63Cu", "quadrupole_coupling_size_MHz": 19.0, "highest_NQR_line_MHz": 9.49}, "Cu2": {"Vzz_1e21_V_per_m2": -5.78, "asymmetry": 0.0, "Vzz_axis": "along c", "isotope": "63Cu", "quadrupole_coupling_size_MHz": 30.8, "highest_NQR_line_MHz": 15.4}, "Cu3": {"Vzz_1e21_V_per_m2": -4.52, "asymmetry": 0.29, "Vzz_axis": "at 44° to its shortest bond (to Cu)", "isotope": "63Cu", "quadrupole_coupling_size_MHz": 24.0, "highest_NQR_line_MHz": 12.2}, "Ag": {"Vzz_1e21_V_per_m2": 1.16, "asymmetry": 0.0}}}, "structure": {"cell": {"a": 4.95, "c": 23.769}, "sites": [["Ca", "3a", 0, 0, 0], ["Cu", "3b", 0, 0, 0.5], ["Cu", "6c", 0, 0, 0.3337], ["Cu", "18h", 0.1651, 0.8349, 0.2484], ["Ag", "6c", 0, 0, 0.1457]], "relaxed_in": "r²SCAN", "starting_structure": "a calculated one from the Alexandria database"}, "ground_state": {"method": "r²SCAN", "program": "dft", "energy_above_hull_meV_per_atom": 37, "magnetic_order": "none"}, "notes_on_the_results": {"notes": ["By Löwdin's projections, Cu1's d orbitals hold 9.82 electrons, and dxy + dx²−y² − (dxz + dyz)/2 − dz² is +0.03, with z along the axis of Vzz; Cu2's d orbitals hold 9.79 electrons, and dxy + dx²−y² − (dxz + dyz)/2 − dz² is +0.02, with z along the axis of Vzz; Cu3's d orbitals hold 9.80 electrons, and dxy + dx²−y² − (dxz + dyz)/2 − dz² is +0.03, with z along the axis of Vzz. These counts move charge from anions to cations, so they compare only between sites with like neighbours, and to about 0.03 electron. A positive imbalance makes Vzz more positive, but uneven p orbitals, which aren't counted, often outweigh it.", "At Ca and Ag, a coarser mesh of k-points may change the gradient by up to a quarter, or by 0.04 × 10²¹ V/m² where it is small."]}, "run_times": {"this_property": ["r²SCAN single point with electric field gradients (12 atoms, 1,323 k-points): 14 s on 16 vCPUs (AMD EPYC).", "r²SCAN single point with electric field gradients (12 atoms, 500 k-points): 48 s on 4 vCPUs (Intel Xeon).", "r²SCAN single point (12 atoms, 500 k-points): 62 s on 4 vCPUs (Intel Xeon).", "Together these used 11 vCPU-minutes."]}}